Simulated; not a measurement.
{"film": "amorphous In–Ga–Zn oxide (In:Ga:Zn = 1:1:4)", "defect": "one added H", "method": "Plane-wave PAW DFT in VASP 6.6.1, with the potentials In_d, Ga_d_GW, Zn, O and H, at 450 eV, in a periodic amorphous cell of about 72 metal atoms, made self-consistent at the one k-point (¼, ¼, ¼). Each run begins with a rough one in PBEsol, which in a charged cell gives a BRMIX warning, as it starts from neutral atoms. Every run is a single point at a structure that r²SCAN relaxed in our DFT code, in a cell that a learned potential had quenched. A defect's structure is a minimum from a search about one site. It needn't be the lowest there, nor its charge the stable one. The cell has one defect for about 100 O, and a uniform background cancels any charge. Its O are matched to the perfect film's by the least movement, which also names any vacant site, and a distance from the defect is from the nearest of that site and its H. r²SCAN and LAK are meta-GGAs, and HSE06 is a screened hybrid. A quadrupole coupling, as NMR sees it, is C_Q = eQV_zz/h, where V_zz is the largest principal value in size of the electric field gradient at the nucleus, with the atoms at rest and no spin. η is that tensor's asymmetry, from 0 to 1, and near 1 the sign of C_Q means little. Q is 2.85783 for ²H, −25.58 for ¹⁷O, 772 for ¹¹⁵In, 107 for ⁷¹Ga and 122 for ⁶⁷Zn, in mb (Pyykkö, Mol. Phys. 116, 1328, 2018), the last good to 8%. The cores are frozen, so their polarisation is left out. The atoms described are any H, any hydroxyl's O, the nearest metal to any H on metal and, where electrons are trapped, the nearby metal or pair of metals whose spheres gain most s electrons in r²SCAN. Beside an H, those must also match the metals that hold the electrons in our DFT code. If that leaves no O or no metal, the most changed one is added, which is that within 4 Å whose 1s level the defect moves most, up or down. In, Ga and Zn count as bonded to O within 2.65, 2.35 and 2.5 Å, and to H within 2.45, 2.2 and 2.25, and H to O within 1.3.", "film's_making": "The film is modelled by 6 cubic, periodic and stoichiometric cells of 156 atoms, with no surface and no hydrogen of their own. A learned potential cooled each from a melt, at 10 K/ps from 1,900 to 700 K, at no pressure. 2 more of this film's cells were dropped for beginning to crystallise. r²SCAN relaxed the cells to zero pressure, though a cube keeps a shear stress of about 1 GPa, and aged them: it put a vacancy (neutral, and +2) or a proton at each O, or a hydride beside each metal atom, relaxed, undid that and relaxed again, and kept any form that was over 0.04 eV lower with no O–O or metal–metal bond. A wider search can still find lower ones. A sputtered or ALD film isn't made so, and its structure may differ.", "known_errors": "Against PySCF's r²SCAN with all electrons in 11 small molecules, the gradients at In, Ga and Zn were on average 10 to 12% too small with the usual potentials, and 2 to 4% with semicore ones, which free the next s and p shells. With either they were about 4% too small at O, and 3% too large at H. In four cells of amorphous InGaZnO₄, semicore potentials raised In's by 10%, Ga's by 9% and Zn's by 4%. No value here is corrected for that. In five defects' cells with the usual potentials, a cutoff of 600 eV or four k-points moved an element's in r²SCAN by under 1% on average. No larger cell was tried, and no second code has repeated a film.", "lab_check": "Against seven measured couplings of Zn, Ga and O in crystalline oxides and hydroxides, r²SCAN's median miss was 20%, which misses our bar of 15%, LAK's 20% and HSE06's 18%. r²SCAN's were 20 to 26% too small at three Ga, 43% at the one Zn, and up to 17% too large at three O. With semicore potentials, which we tried afterwards, its median miss was 18%. We found none at In or H, or in a film.", "series": "Quadrupole couplings: added H atoms in amorphous In–Ga–Zn oxide (In:Ga:Zn = 1:1:4)", "cell": {"name": "cell 2, site 110", "atoms_with_no_defect": "In12 Ga12 Zn48 O84", "side_Å": 12.43, "film's_density_g/cm³": 5.7}, "charge": "−1", "hydrogen_is": "H on metal", "atoms_within_4_Å_of_the_defect_or_described_below,_by_their_numbers_in_this_cell,_xyz_in_Å": "H 156: 0.00 0.00 0.00; Zn 68: 0.73 1.30 0.69; Zn 41: -1.84 -0.21 -0.29; O 83: -1.18 0.25 -2.22; Zn 63: -0.34 -1.51 -2.13; O 102: -2.21 0.47 1.52; Zn 36: 0.20 1.65 -2.24; O 110: 2.34 0.52 1.49; O 101: 0.75 -2.62 0.87; Zn 27: 2.34 -1.44 0.91; O 87: 1.15 2.67 -0.79; O 131: -1.92 -2.29 -0.48; O 103: -0.34 2.74 1.61; Ga 14: -1.50 -0.38 2.94; O 75: 1.53 -1.20 -2.75; O 118: 0.26 -0.64 3.50; O 124: -2.66 2.54 -0.46; Ga 19: -2.05 -3.04 1.22; Zn 60: 0.77 -2.50 2.87; O 132: -3.89 -0.19 -0.57; O 151: -1.67 -2.24 2.78; Zn 66: 2.10 0.02 3.40", "about_this_form": ["This form came from a search for H on metal, which usually isn't the lowest at this charge: in r²SCAN a hydroxyl beside a metal–metal bond is often lower.", "The film doesn't go back once this defect is undone, so its changes include a lasting rearrangement."], "nuclei": [{"nucleus": "²H of atom 156", "is": "an H on metal", "neighbours_(and_how_many_O_each_metal_has)": "Zn at 1.65 Å (3 O), Zn at 1.87 Å (4 O); nearest O at 2.53 and 2.72 Å", "C_Q_MHz": {"r²SCAN": 0.055, "LAK": 0.056, "HSE06": 0.057}, "η": {"r²SCAN": 0.27, "LAK": 0.26, "HSE06": 0.29}}, {"nucleus": "¹⁷O of atom 102", "is": "the most changed O within 4 Å", "neighbours_(and_how_many_O_each_metal_has)": "Ga at 1.80 Å (4 O), Zn at 1.96 Å (4 O), In at 2.16 Å (5 O)", "from_the_defect_Å": 2.72, "in_the_perfect_film": "Ga at 1.84 Å (4 O), Zn at 1.94 Å (4 O), Zn at 2.01 Å (4 O), In at 2.38 Å (6 O)", "moved_from_there_Å": 1.11, "in_the_perfect_film_in_r²SCAN": {"C_Q_MHz": 1.67, "η": 0.56}, "C_Q_MHz": {"r²SCAN": 4.67, "LAK": 4.4, "HSE06": 4.82}, "η": {"r²SCAN": 0.43, "LAK": 0.44, "HSE06": 0.46}}, {"nucleus": "⁶⁷Zn of atom 68", "is": "the nearest metal to an H on metal", "neighbours": "O at 1.96, 2.01 and 2.06 Å; H at 1.65 Å; nearest metal Zn at 2.91 Å", "from_the_defect_Å": 1.65, "in_the_perfect_film": "O at 1.94, 2.00, 2.01 and 2.03 Å; nearest metal Zn at 2.92 Å", "moved_from_there_Å": 0.2, "in_the_perfect_film_in_r²SCAN": {"C_Q_MHz": 24.6, "η": 0.3}, "C_Q_MHz": {"r²SCAN": 16.6, "LAK": 17.1, "HSE06": 17.3}, "η": {"r²SCAN": 0.41, "LAK": 0.39, "HSE06": 0.39}}], "other_atoms_within_4_Å": {"columns": "the atom (and its neighbours), its distance from the defect in Å, C_Q in MHz in the perfect film in r²SCAN, the same here in r²SCAN, LAK and HSE06, and η here in r²SCAN", "rows": ["Zn 41 (4 O and 1 H, was 4 O) 1.87 16.2 18.2 18.7 18.8 0.70", "O 83 (InZn3, was Zn3) 2.53 -3.88 -3.03 -2.89 -3.12 0.10", "Zn 63 (4 O) 2.63 -17.9 19.6 20.1 20.1 0.93", "Zn 36 (4 O) 2.79 12.6 -13.7 -14.0 -14.3 0.93", "O 110 (Zn4) 2.82 2.67 -1.80 -1.65 -1.89 0.88", "O 101 (GaZn2) 2.86 -4.30 -4.54 -4.29 -4.72 0.82", "Zn 27 (4 O) 2.90 21.1 22.8 23.3 23.2 0.67", "O 87 (InZn3) 3.02 2.13 2.25 2.15 2.35 0.16", "O 131 (Ga2Zn2, was Ga2Zn) 3.03 4.89 5.60 5.37 5.72 0.37", "O 103 (In2Zn2) 3.20 -2.14 1.87 1.80 1.97 0.84", "Ga 14 (4 O) 3.32 -11.4 23.4 23.3 24.4 0.59", "O 75 (Zn4) 3.37 3.03 3.00 2.86 3.07 0.55", "O 118 (GaZn3) 3.57 -1.75 -1.86 -1.76 -1.95 0.94", "O 124 (InGaZn) 3.71 5.18 4.57 4.22 4.77 0.65", "Ga 19 (4 O) 3.86 -17.9 -21.6 -21.7 -22.5 0.50", "Zn 60 (5 O, was 4 O) 3.88 -22.0 -13.3 -13.6 -13.8 0.40", "O 132 (GaZn3) 3.94 2.11 2.45 2.43 2.48 0.80", "O 151 (Ga2Zn2, was Ga2Zn) 3.94 4.64 4.73 4.48 4.86 0.44", "Zn 66 (4 O) 3.99 -20.2 -19.4 -19.8 -20.4 0.74"]}, "run_times": ["r²SCAN ground state, with core levels and field gradients, in VASP, 2 runs (156 to 157 atoms): 620 to 633 s each on 16 vCPUs (AMD EPYC, Intel Xeon).", "LAK ground state, with core levels and field gradients, in VASP (157 atoms): 799 s on 16 vCPUs (AMD EPYC).", "HSE06 ground state, with core levels and field gradients, in VASP (157 atoms): 3,659 s on 16 vCPUs (AMD EPYC)."]}